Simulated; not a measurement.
{"material": "amorphous Sc₀.₈Nb₀.₂O₁.₇ on GaN", "family": "amorphous insulators on GaN and silicon carbide", "design": {"channel": "GaN", "host": "Sc", "guest": "Nb", "share": 0.2, "nitrogen": 0}, "what": "one periodic stack of amorphous Sc₀.₈Nb₀.₂O₁.₇ and GaN(0001), with two interfaces", "formula": "Ga120Nb8Sc32H18N120O77", "method": "Quenched from the melt with the learned potential PET-MAD, and partly relaxed in r²SCAN with the channel's inner planes held. The barriers use this stack's line-up, HSE06 edges for the channel, and dielectric-dependent PBE0 edges for the vibrating glass. The channel is two mirrored halves, whose backs are capped with hydrogen and face each other across a gap.", "check_against_measurements": {"summary": "Barriers for holes were compared with 18 photoemission values from three groups, mostly of simple oxides on GaN. A change of insulator within one group's values was 0.63 eV off, against 1.03 eV for predicting no change, but among the metal oxides alone it was hardly better than predicting no change. Barriers for electrons failed the same check (1.6 eV off, no better than no change), and oxynitrides, the interface's own dipole and the other properties are unchecked.", "properties": {"barrier for holes": {"bar": "missed, with an error in a change of 0.63 eV, where 0.5 was allowed and predicting no change gives 1.03", "least_change_taken_as_resolved": "0.65 eV"}}, "failed": {"barrier for electrons": "an error in a change of 1.63 eV, against a bar of 0.50 and 1.60 for predicting no change"}}, "known_limit": "Against 12 measured cases on GaN and SiC, ten of this method's conduction edges were within about 0.8 eV, as often high as low. MgO's was about 3 eV too low, and that of an oxide of Al and Ti 1.5 eV too high. So a change in the barrier for electrons between insulators was no better than predicting none.", "caveats": ["By our own rule, a cell is partly crystallised if its cations' strongest Bragg peak is over half a perfect crystal's. Glassy ones have 0.15 to 0.4 of it, and some lie between.", "The hybrid's gaps of these glasses can miss those of real films by about 2 eV either way. Silica's is 9.9 eV against a measured 8.9 (Afanas'ev and Stesmans, 2000), and MgO's barriers on GaN are 2.3 eV for holes and 0.1 for electrons, against a measured 1.2 and 2.8 (Supardan and colleagues, 2019)."], "quench_ps": 13.8, "partly_crystallised": false, "strongest_bragg_peak_of_the_cations": 0.344, "barriers_ev": {"electrons": 1.315, "holes": 1.104}, "r2scan_gap_at_one_k_point_ev": 2.424, "largest_force_left_ev_angstrom": 0.11, "structure_from_learned_potential": {"lattice_angstrom": [[9.567, 5.524, 0.0], [-9.567, 5.524, 0.0], [0.0, 0.0, 46.89]], "sites_fractional": [["Ga", 0.9983, 0.4965, 0.5992], ["Ga", 0.1664, 0.8264, 0.5986], ["Ga", 0.9987, 0.9968, 0.5994], ["Ga", 0.1669, 0.3306, 0.5976], ["Ga", 0.3321, 0.6619, 0.6006], ["Ga", 0.3333, 0.1644, 0.5966], ["Ga", 0.5004, 0.4981, 0.5984], ["Ga", 0.6662, 0.8293, 0.5989], ["Ga", 0.4995, 0.993, 0.5976], ["Ga", 0.6689, 0.3314, 0.5979], ["Ga", 0.8318, 0.6624, 0.5985], ["Ga", 0.8321, 0.1606, 0.5987], ["N", 0.1664, 0.6606, 0.5854], ["N", 0.3324, 0.9945, 0.5844], ["N", 0.1649, 0.1632, 0.5846], ["N", 0.3338, 0.4986, 0.5849], ["N", 0.4985, 0.8258, 0.5852], ["N", 0.5013, 0.3324, 0.5847], ["N", 0.6669, 0.6646, 0.5848], ["N", 0.832, 0.9946, 0.5849], ["N", 0.6666, 0.1622, 0.5848], ["N", 0.8349, 0.4983, 0.5847], ["N", 0.9995, 0.8293, 0.5855], ["N", 0.9981, 0.3303, 0.5851], ["Ga", 0.1669, 0.6657, 0.5434], ["Ga", 0.3331, 0.9989, 0.5428], ["Ga", 0.166, 0.1661, 0.5429], ["Ga", 0.3336, 0.5005, 0.5433], ["Ga", 0.4997, 0.8317, 0.5433], ["Ga", 0.5005, 0.3337, 0.5429], ["Ga", 0.6668, 0.6667, 0.5431], ["Ga", 0.8332, 0.9992, 0.5432], ["Ga", 0.6669, 0.166, 0.5431], ["Ga", 0.8339, 0.5001, 0.543], ["Ga", 1.0, 0.8329, 0.5435], ["Ga", 0.9995, 0.3331, 0.5433], ["N", 0.0, 0.5, 0.5293], ["N", 0.1667, 0.8333, 0.5293], ["N", 0.0, 0.0, 0.5293], ["N", 0.1667, 0.3333, 0.5293], ["N", 0.3333, 0.6667, 0.5293], ["N", 0.3333, 0.1667, 0.5293], ["N", 0.5, 0.5, 0.5293], ["N", 0.6667, 0.8333, 0.5293], ["N", 0.5, 0.0, 0.5293], ["N", 0.6667, 0.3333, 0.5293], ["N", 0.8333, 0.6667, 0.5293], ["N", 0.8333, 0.1667, 0.5293], ["Ga", 0.0, 0.5, 0.4876], ["Ga", 0.1667, 0.8333, 0.4876], ["Ga", 0.0, 0.0, 0.4876], ["Ga", 0.1667, 0.3333, 0.4876], ["Ga", 0.3333, 0.6667, 0.4876], ["Ga", 0.3333, 0.1667, 0.4876], ["Ga", 0.5, 0.5, 0.4876], ["Ga", 0.6667, 0.8333, 0.4876], ["Ga", 0.5, 0.0, 0.4876], ["Ga", 0.6667, 0.3333, 0.4876], ["Ga", 0.8333, 0.6667, 0.4876], ["Ga", 0.8333, 0.1667, 0.4876], ["N", 0.1667, 0.6667, 0.4739], ["N", 0.3333, 1.0, 0.4739], ["N", 0.1667, 0.1667, 0.4739], ["N", 0.3333, 0.5, 0.4739], ["N", 0.5, 0.8333, 0.4739], ["N", 0.5, 0.3333, 0.4739], ["N", 0.6667, 0.6667, 0.4739], ["N", 0.8333, 1.0, 0.4739], ["N", 0.6667, 0.1667, 0.4739], ["N", 0.8333, 0.5, 0.4739], ["N", 0.0, 0.8333, 0.4739], ["N", 1.0, 0.3333, 0.4739], ["Ga", 0.1667, 0.6667, 0.4322], ["Ga", 0.3333, 1.0, 0.4322], ["Ga", 0.1667, 0.1667, 0.4322], ["Ga", 0.3333, 0.5, 0.4322], ["Ga", 0.5, 0.8333, 0.4322], ["Ga", 0.5, 0.3333, 0.4322], ["Ga", 0.6667, 0.6667, 0.4322], ["Ga", 0.8333, 1.0, 0.4322], ["Ga", 0.6667, 0.1667, 0.4322], ["Ga", 0.8333, 0.5, 0.4322], ["Ga", 0.0, 0.8333, 0.4322], ["Ga", 1.0, 0.3333, 0.4322], ["N", 0.0, 0.5, 0.4186], ["N", 0.1667, 0.8333, 0.4186], ["N", 0.0, 0.0, 0.4186], ["N", 0.1667, 0.3333, 0.4186], ["N", 0.3333, 0.6667, 0.4186], ["N", 0.3333, 0.1667, 0.4186], ["N", 0.5, 0.5, 0.4186], ["N", 0.6667, 0.8333, 0.4186], ["N", 0.5, 0.0, 0.4186], ["N", 0.6667, 0.3333, 0.4186], ["N", 0.8333, 0.6667, 0.4186], ["N", 0.8333, 0.1667, 0.4186], ["Ga", 0.0, 0.5, 0.3768], ["Ga", 0.1667, 0.8333, 0.3768], ["Ga", 0.0, 0.0, 0.3768], ["Ga", 0.1667, 0.3333, 0.3768], ["Ga", 0.3333, 0.6667, 0.3768], ["Ga", 0.3333, 0.1667, 0.3768], ["Ga", 0.5, 0.5, 0.3768], ["Ga", 0.6667, 0.8333, 0.3768], ["Ga", 0.5, 0.0, 0.3768], ["Ga", 0.6667, 0.3333, 0.3768], ["Ga", 0.8333, 0.6667, 0.3768], ["Ga", 0.8333, 0.1667, 0.3768], ["N", 0.1667, 0.6667, 0.3632], ["N", 0.3333, 1.0, 0.3632], ["N", 0.1667, 0.1667, 0.3632], ["N", 0.3333, 0.5, 0.3632], ["N", 0.5, 0.8333, 0.3632], ["N", 0.5, 0.3333, 0.3632], ["N", 0.6667, 0.6667, 0.3632], ["N", 0.8333, 1.0, 0.3632], ["N", 0.6667, 0.1667, 0.3632], ["N", 0.8333, 0.5, 0.3632], ["N", 0.0, 0.8333, 0.3632], ["N", 1.0, 0.3333, 0.3632], ["H", 0.3333, 1.0, 0.3414], ["H", 0.1667, 0.1667, 0.3414], ["H", 0.3333, 0.5, 0.3414], ["H", 0.5, 0.8333, 0.3414], ["H", 0.6667, 0.6667, 0.3414], ["H", 0.6667, 0.1667, 0.3414], ["H", 0.8333, 0.5, 0.3414], ["H", 0.0, 0.8333, 0.3414], ["H", 1.0, 0.3333, 0.3414], ["Ga", 0.0033, 0.5066, 0.9983], ["Ga", 0.165, 0.8383, 0.0023], ["Ga", 0.0004, 0.005, 0.0014], ["Ga", 0.168, 0.3357, 0.9987], ["Ga", 0.3309, 0.6724, 0.999], ["Ga", 0.3373, 0.171, 0.9988], ["Ga", 0.5012, 0.5061, 0.0001], ["Ga", 0.6662, 0.8384, 0.9992], ["Ga", 0.4994, 0.0032, 0.9991], ["Ga", 0.6653, 0.3361, 0.9996], ["Ga", 0.8325, 0.6679, 0.0016], ["Ga", 0.834, 0.1713, 0.0004], ["N", 0.1661, 0.6708, 0.0137], ["N", 0.3347, 0.0048, 0.0137], ["N", 0.1695, 0.1699, 0.0131], ["N", 0.3315, 0.5046, 0.0128], ["N", 0.4982, 0.8361, 0.0134], ["N", 0.5011, 0.3392, 0.0136], ["N", 0.6675, 0.6722, 0.0135], ["N", 0.833, 0.004, 0.0135], ["N", 0.6661, 0.1687, 0.0135], ["N", 0.8344, 0.5017, 0.0133], ["N", 0.9975, 0.8372, 0.0148], ["N", 0.0024, 0.3378, 0.0129], ["Ga", 0.1667, 0.6665, 0.0553], ["Ga", 0.3344, 0.0014, 0.0553], ["Ga", 0.1679, 0.1676, 0.0551], ["Ga", 0.3328, 0.5007, 0.0548], ["Ga", 0.4995, 0.8336, 0.055], ["Ga", 0.5003, 0.3341, 0.0551], ["Ga", 0.6665, 0.6675, 0.0553], ["Ga", 0.8329, 0.0003, 0.0554], ["Ga", 0.6664, 0.1667, 0.0551], ["Ga", 0.8337, 0.4996, 0.0551], ["Ga", 0.9997, 0.8339, 0.056], ["Ga", 0.0008, 0.3342, 0.0548], ["N", 0.0, 0.5, 0.069], ["N", 0.1667, 0.8333, 0.069], ["N", 0.0, 0.0, 0.069], ["N", 0.1667, 0.3333, 0.069], ["N", 0.3333, 0.6667, 0.069], ["N", 0.3333, 0.1667, 0.069], ["N", 0.5, 0.5, 0.069], ["N", 0.6667, 0.8333, 0.069], ["N", 0.5, 0.0, 0.069], ["N", 0.6667, 0.3333, 0.069], ["N", 0.8333, 0.6667, 0.069], ["N", 0.8333, 0.1667, 0.069], ["Ga", 0.0, 0.5, 0.1108], ["Ga", 0.1667, 0.8333, 0.1108], ["Ga", 0.0, 0.0, 0.1108], ["Ga", 0.1667, 0.3333, 0.1108], ["Ga", 0.3333, 0.6667, 0.1108], ["Ga", 0.3333, 0.1667, 0.1108], ["Ga", 0.5, 0.5, 0.1108], ["Ga", 0.6667, 0.8333, 0.1108], ["Ga", 0.5, 0.0, 0.1108], ["Ga", 0.6667, 0.3333, 0.1108], ["Ga", 0.8333, 0.6667, 0.1108], ["Ga", 0.8333, 0.1667, 0.1108], ["N", 0.1667, 0.6667, 0.1244], ["N", 0.3333, 1.0, 0.1244], ["N", 0.1667, 0.1667, 0.1244], ["N", 0.3333, 0.5, 0.1244], ["N", 0.5, 0.8333, 0.1244], ["N", 0.5, 0.3333, 0.1244], ["N", 0.6667, 0.6667, 0.1244], ["N", 0.8333, 1.0, 0.1244], ["N", 0.6667, 0.1667, 0.1244], ["N", 0.8333, 0.5, 0.1244], ["N", 0.0, 0.8333, 0.1244], ["N", 1.0, 0.3333, 0.1244], ["Ga", 0.1667, 0.6667, 0.1662], ["Ga", 0.3333, 1.0, 0.1662], ["Ga", 0.1667, 0.1667, 0.1662], ["Ga", 0.3333, 0.5, 0.1662], ["Ga", 0.5, 0.8333, 0.1662], ["Ga", 0.5, 0.3333, 0.1662], ["Ga", 0.6667, 0.6667, 0.1662], ["Ga", 0.8333, 1.0, 0.1662], ["Ga", 0.6667, 0.1667, 0.1662], ["Ga", 0.8333, 0.5, 0.1662], ["Ga", 0.0, 0.8333, 0.1662], ["Ga", 1.0, 0.3333, 0.1662], ["N", 0.0, 0.5, 0.1798], ["N", 0.1667, 0.8333, 0.1798], ["N", 0.0, 0.0, 0.1798], ["N", 0.1667, 0.3333, 0.1798], ["N", 0.3333, 0.6667, 0.1798], ["N", 0.3333, 0.1667, 0.1798], ["N", 0.5, 0.5, 0.1798], ["N", 0.6667, 0.8333, 0.1798], ["N", 0.5, 0.0, 0.1798], ["N", 0.6667, 0.3333, 0.1798], ["N", 0.8333, 0.6667, 0.1798], ["N", 0.8333, 0.1667, 0.1798], ["Ga", 0.0, 0.5, 0.2216], ["Ga", 0.1667, 0.8333, 0.2216], ["Ga", 0.0, 0.0, 0.2216], ["Ga", 0.1667, 0.3333, 0.2216], ["Ga", 0.3333, 0.6667, 0.2216], ["Ga", 0.3333, 0.1667, 0.2216], ["Ga", 0.5, 0.5, 0.2216], ["Ga", 0.6667, 0.8333, 0.2216], ["Ga", 0.5, 0.0, 0.2216], ["Ga", 0.6667, 0.3333, 0.2216], ["Ga", 0.8333, 0.6667, 0.2216], ["Ga", 0.8333, 0.1667, 0.2216], ["N", 0.1667, 0.6667, 0.2352], ["N", 0.3333, 1.0, 0.2352], ["N", 0.1667, 0.1667, 0.2352], ["N", 0.3333, 0.5, 0.2352], ["N", 0.5, 0.8333, 0.2352], ["N", 0.5, 0.3333, 0.2352], ["N", 0.6667, 0.6667, 0.2352], ["N", 0.8333, 1.0, 0.2352], ["N", 0.6667, 0.1667, 0.2352], ["N", 0.8333, 0.5, 0.2352], ["N", 0.0, 0.8333, 0.2352], ["N", 1.0, 0.3333, 0.2352], ["H", 0.3333, 1.0, 0.257], ["H", 0.1667, 0.1667, 0.257], ["H", 0.3333, 0.5, 0.257], ["H", 0.5, 0.8333, 0.257], ["H", 0.6667, 0.6667, 0.257], ["H", 0.6667, 0.1667, 0.257], ["H", 0.8333, 0.5, 0.257], ["H", 0.0, 0.8333, 0.257], ["H", 1.0, 0.3333, 0.257], ["O", 0.5208, 0.8445, 0.9101], ["Sc", 0.8428, 0.993, 0.6636], ["Sc", 0.1709, 0.5347, 0.927], ["Sc", 0.3186, 0.8642, 0.8088], ["Sc", 0.3244, 0.9182, 0.7182], ["O", 0.504, 0.9831, 0.6371], ["O", 0.1133, 0.856, 0.9129], ["O", 0.4336, 0.7174, 0.8508], ["O", 0.5966, 0.2508, 0.6898], ["O", 0.6387, 0.3446, 0.7455], ["O", 0.1727, 0.3479, 0.6369], ["Sc", 0.8016, 0.4548, 0.6677], ["O", 0.2359, 0.7176, 0.9023], ["O", 0.9986, 0.8248, 0.7921], ["Sc", 0.8189, 0.3305, 0.7755], ["Nb", 0.9292, 0.9882, 0.8845], ["Sc", 0.496, 0.7, 0.7887], ["O", 0.0162, 0.0314, 0.7421], ["O", 0.5032, 0.6515, 0.6839], ["Sc", 0.0136, 0.6644, 0.7709], ["O", 0.5858, 0.0058, 0.8549], ["O", 0.3244, 0.6889, 0.9585], ["O", 0.1274, 0.8331, 0.7387], ["O", 0.3684, 0.1955, 0.9597], ["O", 0.5016, 0.8784, 0.7978], ["Sc", 0.3265, 0.4776, 0.6627], ["O", 0.8084, 0.504, 0.7893], ["O", 0.004, 0.3519, 0.916], ["O", 0.0894, 0.1279, 0.9003], ["O", 0.982, 0.4795, 0.7508], ["O", 0.4809, 0.3597, 0.7852], ["Sc", 0.4367, 0.6514, 0.7254], ["O", 0.8692, 0.3344, 0.6903], ["Sc", 0.503, 0.3411, 0.7117], ["O", 0.8536, 0.6855, 0.9619], ["O", 0.8081, 0.8067, 0.6851], ["O", 0.1774, 0.7014, 0.7919], ["O", 0.014, 0.8918, 0.8579], ["O", 0.6689, 0.8259, 0.6399], ["O", 0.1307, 0.298, 0.7425], ["Sc", 0.4886, 0.6837, 0.9384], ["O", 0.4913, 0.0065, 0.9593], ["Sc", 0.4977, 0.1459, 0.6546], ["Nb", 0.1047, 0.7896, 0.8745], ["Sc", 0.1393, 0.9882, 0.7692], ["O", 0.0792, 0.0959, 0.7973], ["O", 0.8688, 0.8267, 0.9098], ["O", 0.8387, 0.1756, 0.9601], ["Sc", 0.6277, 0.9914, 0.7645], ["O", 0.0021, 0.1777, 0.6898], ["O", 0.9956, 0.0012, 0.9605], ["Sc", 0.0215, 0.3831, 0.7215], ["Sc", 0.2987, 0.8607, 0.935], ["O", 0.8238, 0.6552, 0.743], ["O", 0.5662, 0.7988, 0.7494], ["Sc", 0.5013, 0.8372, 0.6649], ["O", 0.3433, 0.5593, 0.7646], ["O", 0.7926, 0.6296, 0.6379], ["O", 0.4853, 0.3225, 0.9122], ["O", 0.9056, 0.253, 0.802], ["Sc", 0.6949, 0.16, 0.7085], ["Sc", 0.9335, 0.927, 0.8165], ["Nb", 0.9803, 0.8405, 0.9424], ["Sc", 0.8428, 0.3454, 0.939], ["O", 0.1728, 0.3189, 0.959], ["O", 0.3276, 0.6627, 0.6412], ["O", 0.6377, 0.1569, 0.7911], ["O", 0.0012, 0.9893, 0.6388], ["O", 0.315, 0.1875, 0.7402], ["O", 0.6744, 0.1914, 0.9173], ["O", 0.1502, 0.8504, 0.9633], ["Sc", 0.15, 0.655, 0.6655], ["O", 0.9911, 0.4905, 0.6401], ["O", 0.9849, 0.6487, 0.6867], ["O", 0.6707, 0.9963, 0.686], ["O", 0.6717, 0.3217, 0.637], ["O", 0.0956, 0.9885, 0.6943], ["O", 0.1589, 0.4816, 0.6867], ["Sc", 0.964, 0.1491, 0.7723], ["O", 0.3379, 0.5159, 0.9173], ["O", 0.348, 0.7681, 0.6995], ["O", 0.3082, 0.3123, 0.6926], ["O", 0.8566, 0.1511, 0.6377], ["Nb", 0.5076, 0.1912, 0.931], ["O", 0.3948, 0.0269, 0.9099], ["Sc", 0.4862, 0.1862, 0.7715], ["O", 0.4956, 0.5249, 0.961], ["Nb", 0.6695, 0.652, 0.6634], ["O", 0.513, 0.0438, 0.7375], ["O", 0.5001, 0.5179, 0.638], ["O", 0.0121, 0.5076, 0.9591], ["Nb", 0.6778, 0.5286, 0.7676], ["O", 0.6684, 0.3266, 0.9605], ["Sc", 0.175, 0.9853, 0.6555], ["Sc", 0.7435, 0.0846, 0.823], ["O", 0.3351, 0.1496, 0.6358], ["O", 0.3181, 0.0189, 0.7874], ["O", 0.1603, 0.8121, 0.6383], ["Sc", 0.3385, 0.3753, 0.762], ["O", 0.2782, 0.8587, 0.8524], ["O", 0.6426, 0.6455, 0.7908], ["O", 0.8185, 0.1812, 0.7444], ["O", 0.5049, 0.4971, 0.7359], ["Nb", 0.4421, 0.8506, 0.8723], ["Sc", 0.663, 0.0103, 0.9347], ["Sc", 0.3602, 0.3656, 0.937], ["O", 0.8577, 0.0124, 0.8489], ["Nb", 0.138, 0.1605, 0.7122], ["O", 0.3401, 0.0104, 0.6823], ["Sc", 0.0051, 0.1893, 0.9336], ["Sc", 0.001, 0.3208, 0.6583], ["O", 0.9798, 0.6175, 0.8705], ["Sc", 0.9528, 0.7781, 0.7112], ["O", 0.662, 0.5114, 0.6869], ["O", 0.6491, 0.8491, 0.9603], ["O", 0.8285, 0.0418, 0.9094], ["O", 0.7885, 0.9822, 0.7919]]}, "structure_after_r2scan": {"lattice_angstrom": [[9.567, 5.524, 0.0], [-9.567, 5.524, 0.0], [0.0, 0.0, 46.89]], "sites_fractional": [["Ga", 0.9976, 0.497, 0.5988], ["Ga", 0.1655, 0.8271, 0.5978], ["Ga", 0.9981, 0.9968, 0.5995], ["Ga", 0.1671, 0.332, 0.5981], ["Ga", 0.3325, 0.6635, 0.6012], ["Ga", 0.3326, 0.1638, 0.5971], ["Ga", 0.4999, 0.4993, 0.599], ["Ga", 0.6661, 0.83, 0.5996], ["Ga", 0.4997, 0.9931, 0.598], ["Ga", 0.6676, 0.3306, 0.5986], ["Ga", 0.8308, 0.6622, 0.5988], ["Ga", 0.8322, 0.1609, 0.5988], ["N", 0.1666, 0.6609, 0.5853], ["N", 0.333, 0.9952, 0.5844], ["N", 0.165, 0.164, 0.5849], ["N", 0.3338, 0.4999, 0.5852], ["N", 0.4988, 0.8263, 0.5854], ["N", 0.5005, 0.3328, 0.5852], ["N", 0.6664, 0.6653, 0.585], ["N", 0.8315, 0.9947, 0.585], ["N", 0.6665, 0.1626, 0.5849], ["N", 0.8331, 0.4979, 0.5849], ["N", 0.9981, 0.8292, 0.5853], ["N", 0.9981, 0.3308, 0.5851], ["Ga", 0.1672, 0.6656, 0.5434], ["Ga", 0.3335, 0.9992, 0.5429], ["Ga", 0.166, 0.1663, 0.5432], ["Ga", 0.3337, 0.5007, 0.5435], ["Ga", 0.4997, 0.8318, 0.5436], ["Ga", 0.5004, 0.3339, 0.5433], ["Ga", 0.6667, 0.6669, 0.5434], ["Ga", 0.833, 0.999, 0.5434], ["Ga", 0.6669, 0.1662, 0.5433], ["Ga", 0.8335, 0.5, 0.5432], ["Ga", 0.9994, 0.8329, 0.5435], ["Ga", 0.9996, 0.3331, 0.5434], ["N", 0.0, 0.5, 0.5293], ["N", 0.1667, 0.8333, 0.5293], ["N", 0.0, 0.0, 0.5293], ["N", 0.1667, 0.3333, 0.5293], ["N", 0.3333, 0.6667, 0.5293], ["N", 0.3333, 0.1667, 0.5293], ["N", 0.5, 0.5, 0.5293], ["N", 0.6667, 0.8333, 0.5293], ["N", 0.5, 0.0, 0.5293], ["N", 0.6667, 0.3333, 0.5293], ["N", 0.8333, 0.6667, 0.5293], ["N", 0.8333, 0.1667, 0.5293], ["Ga", 0.0, 0.5, 0.4876], ["Ga", 0.1667, 0.8333, 0.4876], ["Ga", 0.0, 0.0, 0.4876], ["Ga", 0.1667, 0.3333, 0.4876], ["Ga", 0.3333, 0.6667, 0.4876], ["Ga", 0.3333, 0.1667, 0.4876], ["Ga", 0.5, 0.5, 0.4876], ["Ga", 0.6667, 0.8333, 0.4876], ["Ga", 0.5, 0.0, 0.4876], ["Ga", 0.6667, 0.3333, 0.4876], ["Ga", 0.8333, 0.6667, 0.4876], ["Ga", 0.8333, 0.1667, 0.4876], ["N", 0.1667, 0.6667, 0.4739], ["N", 0.3333, 1.0, 0.4739], ["N", 0.1667, 0.1667, 0.4739], ["N", 0.3333, 0.5, 0.4739], ["N", 0.5, 0.8333, 0.4739], ["N", 0.5, 0.3333, 0.4739], ["N", 0.6667, 0.6667, 0.4739], ["N", 0.8333, 1.0, 0.4739], ["N", 0.6667, 0.1667, 0.4739], ["N", 0.8333, 0.5, 0.4739], ["N", 0.0, 0.8333, 0.4739], ["N", 1.0, 0.3333, 0.4739], ["Ga", 0.1667, 0.6667, 0.4322], ["Ga", 0.3333, 1.0, 0.4322], ["Ga", 0.1667, 0.1667, 0.4322], ["Ga", 0.3333, 0.5, 0.4322], ["Ga", 0.5, 0.8333, 0.4322], ["Ga", 0.5, 0.3333, 0.4322], ["Ga", 0.6667, 0.6667, 0.4322], ["Ga", 0.8333, 1.0, 0.4322], ["Ga", 0.6667, 0.1667, 0.4322], ["Ga", 0.8333, 0.5, 0.4322], ["Ga", 0.0, 0.8333, 0.4322], ["Ga", 1.0, 0.3333, 0.4322], ["N", 0.0, 0.5, 0.4186], ["N", 0.1667, 0.8333, 0.4186], ["N", 0.0, 0.0, 0.4186], ["N", 0.1667, 0.3333, 0.4186], ["N", 0.3333, 0.6667, 0.4186], ["N", 0.3333, 0.1667, 0.4186], ["N", 0.5, 0.5, 0.4186], ["N", 0.6667, 0.8333, 0.4186], ["N", 0.5, 0.0, 0.4186], ["N", 0.6667, 0.3333, 0.4186], ["N", 0.8333, 0.6667, 0.4186], ["N", 0.8333, 0.1667, 0.4186], ["Ga", 0.0, 0.5, 0.3768], ["Ga", 0.1667, 0.8333, 0.3768], ["Ga", 0.0, 0.0, 0.3768], ["Ga", 0.1667, 0.3333, 0.3768], ["Ga", 0.3333, 0.6667, 0.3768], ["Ga", 0.3333, 0.1667, 0.3768], ["Ga", 0.5, 0.5, 0.3768], ["Ga", 0.6667, 0.8333, 0.3768], ["Ga", 0.5, 0.0, 0.3768], ["Ga", 0.6667, 0.3333, 0.3768], ["Ga", 0.8333, 0.6667, 0.3768], ["Ga", 0.8333, 0.1667, 0.3768], ["N", 0.1667, 0.6667, 0.3632], ["N", 0.3333, 1.0, 0.3632], ["N", 0.1667, 0.1667, 0.3632], ["N", 0.3333, 0.5, 0.3632], ["N", 0.5, 0.8333, 0.3632], ["N", 0.5, 0.3333, 0.3632], ["N", 0.6667, 0.6667, 0.3632], ["N", 0.8333, 1.0, 0.3632], ["N", 0.6667, 0.1667, 0.3632], ["N", 0.8333, 0.5, 0.3632], ["N", 0.0, 0.8333, 0.3632], ["N", 1.0, 0.3333, 0.3632], ["H", 0.3333, 1.0, 0.3414], ["H", 0.1667, 0.1667, 0.3414], ["H", 0.3333, 0.5, 0.3414], ["H", 0.5, 0.8333, 0.3414], ["H", 0.6667, 0.6667, 0.3414], ["H", 0.6667, 0.1667, 0.3414], ["H", 0.8333, 0.5, 0.3414], ["H", 0.0, 0.8333, 0.3414], ["H", 1.0, 0.3333, 0.3414], ["Ga", 0.0039, 0.5059, 0.998], ["Ga", 0.1667, 0.839, 0.0021], ["Ga", 0.0014, 0.0044, 0.0012], ["Ga", 0.1692, 0.336, 0.9987], ["Ga", 0.3319, 0.6719, 0.9985], ["Ga", 0.3382, 0.171, 0.9988], ["Ga", 0.502, 0.5055, 0.9998], ["Ga", 0.6666, 0.838, 0.9988], ["Ga", 0.5004, 0.0025, 0.9986], ["Ga", 0.6665, 0.3357, 0.9995], ["Ga", 0.8336, 0.668, 0.0014], ["Ga", 0.8343, 0.1703, 0.0001], ["N", 0.1672, 0.6708, 0.0134], ["N", 0.3366, 0.0052, 0.0136], ["N", 0.1704, 0.1699, 0.013], ["N", 0.3329, 0.5049, 0.0127], ["N", 0.4989, 0.8357, 0.0131], ["N", 0.5023, 0.3392, 0.0135], ["N", 0.6684, 0.672, 0.0132], ["N", 0.8339, 0.0033, 0.0133], ["N", 0.6668, 0.168, 0.0133], ["N", 0.8355, 0.5017, 0.0131], ["N", 0.9987, 0.837, 0.0147], ["N", 0.0028, 0.3372, 0.0127], ["Ga", 0.1668, 0.6665, 0.0551], ["Ga", 0.3347, 0.0014, 0.0552], ["Ga", 0.1679, 0.1676, 0.055], ["Ga", 0.333, 0.5008, 0.0547], ["Ga", 0.4995, 0.8336, 0.0548], ["Ga", 0.5004, 0.3342, 0.055], ["Ga", 0.6666, 0.6675, 0.0551], ["Ga", 0.8329, 0.0002, 0.0552], ["Ga", 0.6663, 0.1664, 0.055], ["Ga", 0.8338, 0.4997, 0.055], ["Ga", 0.9997, 0.8338, 0.056], ["Ga", 0.0007, 0.3341, 0.0547], ["N", 0.0, 0.5, 0.069], ["N", 0.1667, 0.8333, 0.069], ["N", 0.0, 0.0, 0.069], ["N", 0.1667, 0.3333, 0.069], ["N", 0.3333, 0.6667, 0.069], ["N", 0.3333, 0.1667, 0.069], ["N", 0.5, 0.5, 0.069], ["N", 0.6667, 0.8333, 0.069], ["N", 0.5, 0.0, 0.069], ["N", 0.6667, 0.3333, 0.069], ["N", 0.8333, 0.6667, 0.069], ["N", 0.8333, 0.1667, 0.069], ["Ga", 0.0, 0.5, 0.1108], ["Ga", 0.1667, 0.8333, 0.1108], ["Ga", 0.0, 0.0, 0.1108], ["Ga", 0.1667, 0.3333, 0.1108], ["Ga", 0.3333, 0.6667, 0.1108], ["Ga", 0.3333, 0.1667, 0.1108], ["Ga", 0.5, 0.5, 0.1108], ["Ga", 0.6667, 0.8333, 0.1108], ["Ga", 0.5, 0.0, 0.1108], ["Ga", 0.6667, 0.3333, 0.1108], ["Ga", 0.8333, 0.6667, 0.1108], ["Ga", 0.8333, 0.1667, 0.1108], ["N", 0.1667, 0.6667, 0.1244], ["N", 0.3333, 1.0, 0.1244], ["N", 0.1667, 0.1667, 0.1244], ["N", 0.3333, 0.5, 0.1244], ["N", 0.5, 0.8333, 0.1244], ["N", 0.5, 0.3333, 0.1244], ["N", 0.6667, 0.6667, 0.1244], ["N", 0.8333, 1.0, 0.1244], ["N", 0.6667, 0.1667, 0.1244], ["N", 0.8333, 0.5, 0.1244], ["N", 0.0, 0.8333, 0.1244], ["N", 1.0, 0.3333, 0.1244], ["Ga", 0.1667, 0.6667, 0.1662], ["Ga", 0.3333, 1.0, 0.1662], ["Ga", 0.1667, 0.1667, 0.1662], ["Ga", 0.3333, 0.5, 0.1662], ["Ga", 0.5, 0.8333, 0.1662], ["Ga", 0.5, 0.3333, 0.1662], ["Ga", 0.6667, 0.6667, 0.1662], ["Ga", 0.8333, 1.0, 0.1662], ["Ga", 0.6667, 0.1667, 0.1662], ["Ga", 0.8333, 0.5, 0.1662], ["Ga", 0.0, 0.8333, 0.1662], ["Ga", 1.0, 0.3333, 0.1662], ["N", 0.0, 0.5, 0.1798], ["N", 0.1667, 0.8333, 0.1798], ["N", 0.0, 0.0, 0.1798], ["N", 0.1667, 0.3333, 0.1798], ["N", 0.3333, 0.6667, 0.1798], ["N", 0.3333, 0.1667, 0.1798], ["N", 0.5, 0.5, 0.1798], ["N", 0.6667, 0.8333, 0.1798], ["N", 0.5, 0.0, 0.1798], ["N", 0.6667, 0.3333, 0.1798], ["N", 0.8333, 0.6667, 0.1798], ["N", 0.8333, 0.1667, 0.1798], ["Ga", 0.0, 0.5, 0.2216], ["Ga", 0.1667, 0.8333, 0.2216], ["Ga", 0.0, 0.0, 0.2216], ["Ga", 0.1667, 0.3333, 0.2216], ["Ga", 0.3333, 0.6667, 0.2216], ["Ga", 0.3333, 0.1667, 0.2216], ["Ga", 0.5, 0.5, 0.2216], ["Ga", 0.6667, 0.8333, 0.2216], ["Ga", 0.5, 0.0, 0.2216], ["Ga", 0.6667, 0.3333, 0.2216], ["Ga", 0.8333, 0.6667, 0.2216], ["Ga", 0.8333, 0.1667, 0.2216], ["N", 0.1667, 0.6667, 0.2352], ["N", 0.3333, 1.0, 0.2352], ["N", 0.1667, 0.1667, 0.2352], ["N", 0.3333, 0.5, 0.2352], ["N", 0.5, 0.8333, 0.2352], ["N", 0.5, 0.3333, 0.2352], ["N", 0.6667, 0.6667, 0.2352], ["N", 0.8333, 1.0, 0.2352], ["N", 0.6667, 0.1667, 0.2352], ["N", 0.8333, 0.5, 0.2352], ["N", 0.0, 0.8333, 0.2352], ["N", 1.0, 0.3333, 0.2352], ["H", 0.3333, 1.0, 0.257], ["H", 0.1667, 0.1667, 0.257], ["H", 0.3333, 0.5, 0.257], ["H", 0.5, 0.8333, 0.257], ["H", 0.6667, 0.6667, 0.257], ["H", 0.6667, 0.1667, 0.257], ["H", 0.8333, 0.5, 0.257], ["H", 0.0, 0.8333, 0.257], ["H", 1.0, 0.3333, 0.257], ["O", 0.5288, 0.8373, 0.9079], ["Sc", 0.8457, 0.9975, 0.6644], ["Sc", 0.1726, 0.5291, 0.9267], ["Sc", 0.3253, 0.875, 0.8078], ["Sc", 0.3317, 0.9177, 0.7198], ["O", 0.5063, 0.9829, 0.6372], ["O", 0.1071, 0.8309, 0.9132], ["O", 0.4559, 0.7152, 0.8444], ["O", 0.5824, 0.2411, 0.6914], ["O", 0.6488, 0.352, 0.746], ["O", 0.1734, 0.3546, 0.6371], ["Sc", 0.8029, 0.4619, 0.6667], ["O", 0.247, 0.7163, 0.9003], ["O", 0.0104, 0.8414, 0.7921], ["Sc", 0.83, 0.3439, 0.7756], ["Nb", 0.9469, 0.9959, 0.8845], ["Sc", 0.505, 0.7074, 0.795], ["O", 0.0223, 0.0441, 0.7422], ["O", 0.5071, 0.6537, 0.685], ["Sc", 0.0193, 0.6756, 0.7707], ["O", 0.5938, 0.9986, 0.8551], ["O", 0.326, 0.6856, 0.9578], ["O", 0.1316, 0.8412, 0.7386], ["O", 0.369, 0.1946, 0.9598], ["O", 0.5073, 0.8893, 0.7974], ["Sc", 0.3259, 0.4833, 0.6638], ["O", 0.8187, 0.516, 0.7896], ["O", 0.0047, 0.3483, 0.916], ["O", 0.1032, 0.133, 0.9023], ["O", 0.9893, 0.4915, 0.7503], ["O", 0.493, 0.3672, 0.786], ["Sc", 0.4534, 0.6623, 0.7292], ["O", 0.8663, 0.3406, 0.69], ["Sc", 0.5066, 0.3481, 0.7127], ["O", 0.8548, 0.6847, 0.9617], ["O", 0.8108, 0.8104, 0.6852], ["O", 0.1859, 0.7133, 0.7907], ["O", 0.033, 0.9027, 0.8588], ["O", 0.6703, 0.8287, 0.6406], ["O", 0.1401, 0.3126, 0.7422], ["Sc", 0.491, 0.6796, 0.9379], ["O", 0.4927, 0.0027, 0.9587], ["Sc", 0.4943, 0.1405, 0.6556], ["Nb", 0.119, 0.7894, 0.8738], ["Sc", 0.1502, 0.0022, 0.7683], ["O", 0.0974, 0.1155, 0.7967], ["O", 0.8787, 0.832, 0.9096], ["O", 0.8383, 0.172, 0.9598], ["Sc", 0.6386, 0.9957, 0.7654], ["O", 0.0047, 0.1863, 0.69], ["O", 0.9986, 0.0005, 0.9604], ["Sc", 0.022, 0.3899, 0.7211], ["Sc", 0.2996, 0.8553, 0.9346], ["O", 0.8292, 0.6641, 0.7435], ["O", 0.5867, 0.8064, 0.7524], ["Sc", 0.5031, 0.8406, 0.667], ["O", 0.3614, 0.5687, 0.7691], ["O", 0.791, 0.6295, 0.638], ["O", 0.4889, 0.3204, 0.9124], ["O", 0.9213, 0.2691, 0.802], ["Sc", 0.6964, 0.1666, 0.7096], ["Sc", 0.953, 0.9469, 0.8167], ["Nb", 0.9836, 0.8382, 0.9423], ["Sc", 0.8431, 0.3418, 0.9387], ["O", 0.1752, 0.3226, 0.959], ["O", 0.3288, 0.6686, 0.6419], ["O", 0.6528, 0.1684, 0.7926], ["O", 0.0004, 0.9893, 0.6388], ["O", 0.32, 0.1979, 0.7403], ["O", 0.674, 0.187, 0.917], ["O", 0.1555, 0.8539, 0.9632], ["Sc", 0.1444, 0.6567, 0.664], ["O", 0.9881, 0.4932, 0.6395], ["O", 0.9874, 0.6579, 0.6862], ["O", 0.6746, 0.0032, 0.6865], ["O", 0.6679, 0.3194, 0.6376], ["O", 0.1008, 0.9998, 0.6946], ["O", 0.1556, 0.488, 0.6858], ["Sc", 0.9775, 0.1656, 0.7724], ["O", 0.3398, 0.5125, 0.9166], ["O", 0.3693, 0.773, 0.7045], ["O", 0.3139, 0.3219, 0.6924], ["O", 0.8581, 0.153, 0.6376], ["Nb", 0.5078, 0.1871, 0.9313], ["O", 0.3884, 0.0249, 0.9106], ["Sc", 0.5016, 0.1944, 0.7723], ["O", 0.4954, 0.5214, 0.9607], ["Nb", 0.6681, 0.6552, 0.664], ["O", 0.5218, 0.0501, 0.7391], ["O", 0.4992, 0.5237, 0.6383], ["O", 0.0122, 0.5048, 0.9588], ["Nb", 0.6836, 0.5378, 0.7689], ["O", 0.6707, 0.3233, 0.9606], ["Sc", 0.171, 0.9807, 0.656], ["Sc", 0.763, 0.1047, 0.8232], ["O", 0.3321, 0.1433, 0.6362], ["O", 0.3273, 0.0303, 0.7866], ["O", 0.1553, 0.8106, 0.637], ["Sc", 0.3457, 0.3815, 0.7644], ["O", 0.2938, 0.8559, 0.8518], ["O", 0.6539, 0.6543, 0.7927], ["O", 0.83, 0.1949, 0.7446], ["O", 0.5126, 0.5034, 0.7376], ["Nb", 0.453, 0.8368, 0.8694], ["Sc", 0.667, 0.0063, 0.9333], ["Sc", 0.36, 0.3609, 0.9365], ["O", 0.8806, 0.0308, 0.8496], ["Nb", 0.1442, 0.1722, 0.7124], ["O", 0.3336, 0.9875, 0.6816], ["Sc", 0.0069, 0.1861, 0.9346], ["Sc", 0.9995, 0.3238, 0.6584], ["O", 0.9946, 0.6222, 0.8658], ["Sc", 0.956, 0.7857, 0.7116], ["O", 0.6639, 0.5131, 0.6868], ["O", 0.6491, 0.8465, 0.9598], ["O", 0.8373, 0.0423, 0.9092], ["O", 0.8046, 0.9987, 0.7933]]}, "definitions": "The barrier for holes is the channel's valence edge less the insulator's, and that for electrons is the insulator's conduction edge less the channel's. By our own rule, the glass's valence edge passes over one filled level for every 20 anions, which in oxides usually puts it 0.2 to 0.7 eV under the highest, and with nitrogen can put it further. Its conduction edge passes over up to as many empty levels that are spread over fewer than ten atoms.", "run_times": ["r²SCAN and HSE06 on the channel's crystal (4 atoms): 11 s on 16 vCPUs (Intel Xeon).", "melt, quench and vibrations of the glass with PET-MAD, 6 runs (108 atoms): 2,754 to 2,903 s each on 4 vCPUs (AMD EPYC).", "r²SCAN relaxation of the glass in the DFT code, 6 runs (108 atoms): 147 to 1,071 s each on 16 vCPUs (AMD EPYC, Intel Xeon).", "levels of the glass in the DFT code, once with HSE06 and twice with dielectric-dependent PBE0, 6 runs (108 atoms): 247 to 573 s each on 16 vCPUs (AMD EPYC, Intel Xeon).", "melt and quench of the insulator on the channel with PET-MAD, 10 runs (285 atoms): 665 to 1,555 s each on 16 vCPUs (AMD EPYC, Intel Xeon).", "r²SCAN relaxation of the stack in the DFT code, 10 runs (375 atoms): 385 to 1,239 s each on 16 vCPUs (AMD EPYC, Intel Xeon)."]}